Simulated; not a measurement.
{"formula": "Ba2SeS", "space_group": "R-3m", "property": "point defect", "of": {"defect": "K on Ba's site"}, "method": {"name": "HSE06 supercell at one k-point, with the atoms held where r²SCAN+rVV10 left them after a search in PBEsol, and corrected for its size", "program": "VASP 6.6.1, with our DFT code for the band gap and the permittivities, and pydefect 0.10.1 for the correction", "known_error": "Only two deep acceptors' levels were checked, which were 0.06 and 0.13 eV deeper than measured; it binds localised holes less deeply than our study in r²SCAN, by up to 2 eV in the widest gaps."}, "notes": ["Charges from +1 to −1 were calculated, in a supercell of 48 atoms whose images lie 12.2 Å apart. There, at one mean-value k-point, away from Γ, VASP relaxed ten defect structures with PBEsol, and then, with r²SCAN+rVV10, the best at each charge that the defect held. A relaxation stops, often at its first step in the second functional, once it is predicted to gain under 4 meV more in the first or 8 meV in the second, and that gain is counted. One that runs out of steps may have up to 50 meV left. The size correction (after Kumagai and Oba) uses a static permittivity of 12.3 to 12.4 by axis.", "Only the nearest neighbours are listed, so longer bonds may be left out.", "The remaining notes are on the crystal's structure and ground state.", "The gap in r²SCAN+rVV10 is typically 20 to 30% too narrow, by our tests."], "caution": "Some of these results are doubtful; see the notes after them.", "values": {"host_band_gap_eV": 2.9, "stable_charges": [0, -1], "further_charges_may_be_stable": true, "transition_levels": [{"charges": "0/-1", "above_valence_band_eV": null, "below_conduction_band_eV": null}]}, "structure": {"cell": {"a": 4.595, "c": 22.526}, "sites": [["Ba", "6c", 0, 0, 0.2473], ["Se", "3a", 0, 0, 0], ["S", "3b", 0, 0, 0.5]], "relaxed_in": "r²SCAN+rVV10", "starting_structure": "a calculated one from the Alexandria database"}, "ground_state": {"method": "r²SCAN+rVV10", "program": "our DFT code", "energy_above_hull_meV_per_atom": 4, "magnetic_order": "none"}, "notes_on_the_results": {"notes": ["VASP then ran HSE06 on two of the defect's structures and on the perfect cell, with the atoms held. Those are the states that were stable in r²SCAN or might become so, and the hybrid hasn't tested any other charge. The valence-band top is the perfect cell's highest level, moved by r²SCAN's step from its k-point to the true top, and the gap of 2.9 eV is HSE06's by our DFT code.", "As the Fermi level rises through the gap, the defect's charge goes from 0 to −1. (0/−1) isn't settled: at a charge of 0, the study in r²SCAN, with self-interaction taken out, traps its hole, and the hybrid binds it less than that study does, and by under 0.6 eV if at all, on a structure from that study. It isn't known whether the defect can turn positive.", "Counting from the valence-band top, the study from r²SCAN+rVV10's energies, in the same gap, has (0/−1) at 0.44 eV. That study's energy at a charge of 0 isn't plain r²SCAN's, whose self-interaction tends to spread a carrier. The trapped hole's energy is taken from its orbital, as calculated in the same structure without that carrier.", "At a charge of −1, it has 3 S at 3.33 Å and 3 Se at 3.37 Å, where Ba had 3 S at 3.21 Å and 3 Se at 3.29 Å.", "With self-interaction taken out, the study in r²SCAN traps a hole 0.44 eV from the valence-band top, at a charge of 0. Methods can differ by half an eV or more on such a carrier, even on one structure.", "These further numbers aren't settled. A state at a charge of 0 isn't counted, since a carrier is bound less than in r²SCAN with its self-interaction taken out. If it is counted, then by HSE06's own states, at 0 and −1, (0/−1) lies 0.08 eV above the valence-band top. The energy of so spread a hole depends on the cell. At its one k-point, the perfect crystal's highest filled level lies 0.10 eV below the valence-band top, and the hole gains up to 0.08 eV by exchange with itself.", "No starting structure put a second hole into the first one's distortion, so a state with two may lie lower than any here, which would deepen its level or add one.", "HSE06 often makes so wide a gap too narrow, by a few tenths of an eV or, in the widest, by over 2 eV, so levels may lie further from one edge or both than is given, and one just inside the true gap may be missed."]}, "run_times": {"this_property": ["Our DFT code, r²SCAN single point, 2 runs (4 atoms): 4 s (64 k-points) and 5 s (256 k-points) on 4 vCPUs (AMD EPYC).", "Our DFT code, r²SCAN single point with band energies, 2 runs (4 atoms, 64 k-points): 5 s (bands at 9 k-points) and 6 s (bands at 48 k-points) on 4 vCPUs (AMD EPYC).", "Our DFT code, HSE06 single point (4 atoms, 64 k-points): 10 s on 16 vCPUs (Intel Xeon).", "Our DFT code, r²SCAN single point with band energies (4 atoms, 196 k-points, bands at 4 k-points): 10 s on 4 vCPUs (Intel Xeon).", "Our DFT code, r²SCAN DFPT Γ-point phonons, permittivity and Born charges with their ground state (4 atoms, 108 k-points, further k-points of its own for the field's response): 57 s on 4 vCPUs (Intel Xeon).", "pydefect, finite-size charge corrections, 16 runs: 2 to 3 s each on 4 vCPUs (AMD EPYC), summing to 33 s.", "Its runs, timed or not, include those on the perfect crystal, and the semilocal search for the defect's structures."]}}